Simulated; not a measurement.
{"formula": "Na3Cd2SbS6", "space_group": "C2/m", "property": "Mössbauer parameters", "of": {"nucleus": "121Sb"}, "method": {"name": "r²SCAN", "program": "dft", "known_error": "In our tests its isomer shifts missed 16 measured ones by 0.5 mm/s on average, and its quadrupole couplings missed 83 measured ones of various elements, three of them Sb's, by 10% in the median."}, "notes": ["The parameters are for atoms at rest. Velocities are for the γ ray of 37.13 keV. The coupling is eQVzz, for the ground level's tabulated quadrupole moment Q of −543 mb (Stone, IAEA, INDC(NDS)-0833, 2021).", "The isomer shift is against InSb, from the density at the nucleus by a straight line that is fitted to the measured shifts of 16 sites. In our tests that line put InSb itself at +0.47 mm/s, and not at zero. How well it ranks similar crystals hasn't been tested.", "Spin–orbit coupling is left out, which can move the gradients at and beside Sb. In our tests it moved some heavy elements' by next to nothing, and Bi's in Bi₂Se₃ by over half."], "caution": "The crystal's structure or ground state is in some doubt; see the notes after the results.", "values": {"sites": {"Sb": {"isomer_shift_mm_per_s": 2.85, "quadrupole_coupling_mm_per_s": 0.75, "Vzz_1e21_V_per_m2": -1.7, "asymmetry": 0.61, "Vzz_axis": "towards a neighbouring S"}}}, "structure": {"cell": {"a": 6.68, "b": 11.556, "c": 6.968, "beta": 108.84}, "sites": [["Na", "2a", 0, 0, 0], ["Na", "4g", 0, 0.3331, 0], ["Cd", "4h", 0, 0.1667, 0.5], ["Sb", "2d", 0, 0.5, 0.5], ["S", "4i", 0.2621, 0, 0.7174], ["S", "8j", 0.2292, 0.3439, 0.7219]], "relaxed_in": "r²SCAN", "starting_structure": "a calculated one from the Alexandria database"}, "ground_state": {"method": "r²SCAN", "program": "dft", "energy_above_hull_meV_per_atom": 15, "magnetic_order": "none"}, "notes_on_the_results": {"notes": ["By Löwdin's projections, Sb's valence shell holds 1.38 s and 2.43 p electrons, of which the p orbital along the axis of Vzz holds 0.81 electrons, and the two across it 0.81 each on average. These counts move charge from anions to cations, so they compare only between sites with like neighbours, and to about 0.03 electron. In our tests an imbalance of under 0.2 electron followed the gradient poorly. In a few test crystals an s electron was worth about −19 mm/s of shift, and a p electron +1.", "The remaining notes are on the crystal's structure and ground state.", "Without spin–orbit coupling, a narrow gap in r²SCAN of a compound of Sb, Te, Hg or Tl can be too wide as well as too narrow."]}, "run_times": {"this_property": ["r²SCAN single point with electric field gradients (12 atoms, 180 k-points): 31 s on 4 vCPUs (Intel Xeon).", "r²SCAN single point (12 atoms, 180 k-points): 40 s on 4 vCPUs (Intel Xeon).", "Together these used 4.7 vCPU-minutes."]}}